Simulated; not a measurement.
{"formula": "Cd3ZnSe4", "space_group": "P-43m", "property": "infrared spectrum", "method": {"name": "r²SCAN+rVV10, from the harmonic vibrations at Γ and the Born charges, with the response to a field in r²SCAN", "program": "dft", "known_error": "In our tests of r²SCAN on 200 measured infrared and Raman lines of 41 crystals, half of the frequencies were within 1.6% and nine in ten within 7%, soft ones worst, but no intensity was compared with a measurement."}, "notes": ["By symmetry, the optical modes are A1 + E, seen in Raman spectra alone; 4T2, seen in both Raman and infrared spectra; and 2T1, seen in neither.", "The lines are at their harmonic, transverse frequencies. Stability away from Γ wasn't calculated. Intensities are areas, averaged over directions and for a mole of the formula as it's written. A relative one has the largest as 100, and is null where symmetry forbids the line. Only the main shares of the kinetic energy are given. A line with no motion named may still stretch bonds.", "The remaining notes are on the crystal's structure and ground state.", "The gap in r²SCAN+rVV10 is typically 20 to 30% too narrow, by our tests."], "values": {"infrared_active_lines": 4, "strongest_line_cm-1": 174, "its_intensity_km_per_mol": 890, "total_intensity_km_per_mol": 1304, "highest_polar_longitudinal_frequency_cm-1": 221, "lines": [{"frequency_cm-1": 40, "symmetry": "T1", "relative_intensity": null, "raman_active": false, "kinetic_energy": "Cd 70%, Se 30%"}, {"frequency_cm-1": 51, "symmetry": "T2", "relative_intensity": 0, "raman_active": true, "kinetic_energy": "Cd 46%, Se 29%, Zn 25%"}, {"frequency_cm-1": 155, "symmetry": "T2", "relative_intensity": 11, "raman_active": true, "kinetic_energy": "Cd 73%, Zn 18%"}, {"frequency_cm-1": 174, "symmetry": "T2", "relative_intensity": 100, "raman_active": true, "kinetic_energy": "Se 62%, Cd 33%"}, {"frequency_cm-1": 180, "symmetry": "E", "relative_intensity": null, "raman_active": true, "kinetic_energy": "Se 100%"}, {"frequency_cm-1": 183, "symmetry": "A1", "relative_intensity": null, "raman_active": true, "kinetic_energy": "Se 100%"}, {"frequency_cm-1": 191, "symmetry": "T1", "relative_intensity": null, "raman_active": false, "kinetic_energy": "Se 70%, Cd 30%"}, {"frequency_cm-1": 197, "symmetry": "T2", "relative_intensity": 36, "raman_active": true, "kinetic_energy": "Se 56%, Zn 43%", "motion": "stretches Zn–Se"}]}, "structure": {"cell": {"a": 5.984}, "sites": [["Cd", "3c", 0, 0.5, 0.5], ["Zn", "1a", 0, 0, 0], ["Se", "4e", 0.2375, 0.2375, 0.2375]], "relaxed_in": "r²SCAN+rVV10", "starting_structure": "a calculated one from the Materials Project"}, "ground_state": {"method": "r²SCAN+rVV10", "program": "dft", "energy_above_hull_meV_per_atom": 9, "magnetic_order": "none"}, "notes_on_the_results": {"notes": ["The Born charges, as means over directions and each element's atoms, are 2.23 for Cd, 2.10 for Zn and −2.20 for Se. A flat surface's strongest phonon polariton, at which the permittivity is −1, lies at 217 cm⁻¹."]}, "run_times": {"this_property": ["r²SCAN+rVV10 finite-difference Γ-point phonons with their ground state (8 atoms, 108 k-points): 53 s on 16 vCPUs (AMD EPYC).", "r²SCAN DFPT permittivity and Born charges with their ground state (8 atoms, 108 k-points, 384-point k-mesh for the field's response in a reduced basis): 5.2 min on 4 vCPUs (AMD EPYC).", "r²SCAN DFPT permittivity and Born charges with their ground state (8 atoms, 500 k-points, 1,152-point k-mesh for the field's response in a reduced basis): 7.0 min on 16 vCPUs (Intel Xeon).", "Together these used 2.4 vCPU-hours."]}}